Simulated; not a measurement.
{"formula": "C20H13F3N2O2", "space_group": "P-1", "property": "Bader charges", "method": {"name": "r²SCAN+rVV10, with Bader's analysis of the density", "program": "our DFT code", "known_error": "In our tests on over 100 crystals, our DFT code's and VASP's mean charges of an element differed by 0.01 e in the median, and by about 0.3 e at most, in perchlorates, where our DFT code's match a calculation with all the electrons."}, "notes": ["Sites are numbered by element in the order of the structure's list, and are given only where an element's atoms differ by 0.05 e or more.", "A Bader charge is not an oxidation state: in a salt it's usually smaller, and in an alloy it also counts how the atoms share the space.", "Our own script averages the atoms' charges, and gives any maximum of the density on a bond between two like atoms of a non-metal or metalloid to those atoms.", "The remaining notes are on the crystal's structure and ground state.", "In a crystal of molecules, the gap in r²SCAN+rVV10 was typically 35 to 45% narrower than by G₀W₀ in our tests."], "caution": "The crystal's structure or ground state is in some doubt; see the notes after the results.", "values": {"mean_charges_e": {"C": 0.16, "H": 0.08, "O": -0.85, "N": -0.28, "F": -0.68}, "charges_of_unlike_sites_e": {"C1": -0.02, "C2": -0.01, "C3": -0.03, "C4": -0.05, "C5": 0.02, "C6": -0.04, "C7": -0.02, "C8": 1.84, "C9": -0.02, "C10": -0.04, "C11": -0.01, "C12": -0.01, "C13": 0.28, "C14": 0.39, "C15": -0.02, "C16": -0.02, "C17": -0.03, "C18": -0.03, "C19": -0.03, "C20": 1.06, "H1": 0.04, "H2": 0.1, "H3": 0.1, "H4": 0.08, "H5": 0.1, "H6": 0.11, "H7": 0.09, "H8": 0.06, "H9": 0.07, "H10": 0.05, "H11": 0.08, "H12": 0.1, "H13": 0.09, "O1": -1.16, "O2": -0.54, "N1": -0.56, "N2": 0.01}, "mean_basin_volumes_Å3": {"C": 10.3, "H": 6.3, "O": 15.3, "N": 10.8, "F": 15.1}}, "structure": {"cell": {"a": 7.656, "b": 8.412, "c": 13.913, "alpha": 74.71, "beta": 82.96, "gamma": 66.66}, "sites": [["C", "2i", -0.0111, 0.3894, 0.3864], ["C", "2i", 0.0059, 0.3922, 0.2854], ["C", "2i", 0.053, 0.9498, 0.3393], ["C", "2i", 0.0953, 0.8476, 0.2693], ["C", "2i", 0.1508, 0.3299, 0.4425], ["C", "2i", 0.1831, 0.9134, 0.4114], ["C", "2i", 0.1852, 0.3345, 0.2405], ["C", "2i", 0.2368, 0.6756, 0.9517], ["C", "2i", 0.2395, 0.953, 0.9801], ["C", "2i", 0.2709, 0.7068, 0.2714], ["C", "2i", 0.2791, 0.1069, 0.9523], ["C", "2i", 0.2994, 0.8311, 0.9203], ["C", "2i", 0.3279, 0.2773, 0.396], ["C", "2i", 0.3606, 0.7709, 0.4139], ["C", "2i", 0.3491, 0.2786, 0.2947], ["C", "2i", 0.3846, 0.1374, 0.8662], ["C", "2i", 0.4011, 0.6679, 0.3431], ["C", "2i", 0.4085, 0.8603, 0.8332], ["C", "2i", 0.4526, 1.0122, 0.8086], ["C", "2i", 0.4646, 0.7472, 0.7596], ["H", "2i", -0.0084, 0.8767, 0.214], ["H", "2i", 0.0832, 0.9405, 0.6617], ["H", "2i", 0.1197, 0.5658, 0.7576], ["H", "2i", 0.1503, 0.5701, 0.5773], ["H", "2i", 0.1415, 0.3185, 0.522], ["H", "2i", 0.1487, 0.9948, 0.4644], ["H", "2i", 0.1618, 0.9279, 0.049], ["H", "2i", 0.1987, 0.3376, 0.1616], ["H", "2i", 0.2292, 0.2011, 0.9993], ["H", "2i", 0.3061, 0.6267, 0.217], ["H", "2i", 0.4167, 0.2565, 0.8442], ["H", "2i", 0.4629, 0.9659, 0.2582], ["H", "2i", 0.5369, 0.5576, 0.3454], ["O", "2i", 0.3644, 0.6739, 0.7453], ["O", "2i", 0.3682, 0.9274, 0.5661], ["N", "2i", 0.4887, 0.2864, 0.5221], ["N", "2i", 0.5023, 0.7945, 0.5452], ["F", "2i", 0.0786, 0.7076, 0.9037], ["F", "2i", 0.1899, 0.6453, 0.0499], ["F", "2i", 0.3676, 0.5202, 0.9372]], "relaxed_in": "r²SCAN+rVV10", "starting_structure": "a measured one from the Crystallography Open Database"}, "ground_state": {"method": "r²SCAN+rVV10", "program": "our DFT code", "energy_above_hull_meV_per_atom": 363, "magnetic_order": "none"}, "notes_on_the_results": {"notes": ["The basins leave out 3% of the cell, where the density is under 0.001 electrons per bohr³.", "The remaining notes are on the crystal's structure and ground state.", "The crystal's relaxation moved far from the starting structure.", "Its volume ends 9% smaller and its cell's b ends 6% shorter than in the measured structure from which it began. The calculation leaves out thermal and zero-point expansion."]}, "run_times": {"this_property": ["Our DFT code, r²SCAN+rVV10 single point with Bader charges (80 atoms, 60 k-points): 97 s on 16 vCPUs (Intel Xeon)."]}}